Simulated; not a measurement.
{"series": "adsorption of a growth species, as the reaction changes (crystal: Si; face: (001)-2×1; cover: none)", "what_changes": "the reaction", "about": "These values are gathered from the members' own records, and the series may have further members that aren't given here. A pair of members is compared in the methods that have both. The methods disagree on it if two put it in opposite orders, each by more than any stated margin, and it's otherwise too close to tell if one is within that margin. Signs are counted likewise. A percentage is null where the mean size is within the margin. Agreement between methods doesn't show that they're right.", "quantities": [{"quantity": "the adsorption energy, in eV", "methods_and_checks": ["Plane-wave PAW DFT on slabs in the DFT code, with no zero-point terms. A learned potential proposed the structures, r²SCAN+rVV10 converged them, and any other method is a single point on those. This sort of step hasn't been checked against measurements. Where 17 of our saddles' energies from the gas were set against experiments, mostly for small molecules on silicon and metals, r²SCAN+rVV10 was off by 0.38 eV on average (70% of their mean size), and too low in 16. On the same structures the error was 0.30 eV (55%) in rev-vdW-DF2, 0.28 eV (51%) in RPBE. RPBE has no dispersion term, so can put a state that dispersion binds, as it does a large adsorbed molecule, far too high. The methods' agreement is therefore also counted without it."], "members": [{"member": "As₂(g) → As₂*", "r²SCAN+rVV10": -4.2, "HSE06-D3(BJ)": -4.3, "rev-vdW-DF2": -3.68, "RPBE": -3.12}, {"member": "As₄(g) → As₄*", "r²SCAN+rVV10": -1.32, "HSE06-D3(BJ)": -1.66, "rev-vdW-DF2": -1.31, "RPBE": -0.39}, {"member": "GaCH₃(g) → GaCH₃*", "r²SCAN+rVV10": -2.56, "HSE06-D3(BJ)": -2.47, "rev-vdW-DF2": -2.14, "RPBE": -1.63}, {"member": "GaCl(g) → GaCl*", "r²SCAN+rVV10": -1.74, "HSE06-D3(BJ)": -1.67, "rev-vdW-DF2": -1.33, "RPBE": -0.8}, {"member": "InCH₃(g) → InCH₃*", "r²SCAN+rVV10": -2.33, "HSE06-D3(BJ)": -2.3, "rev-vdW-DF2": -1.96, "RPBE": -1.45}, {"member": "P₂(g) → P₂*", "r²SCAN+rVV10": -3.84, "HSE06-D3(BJ)": -3.89, "rev-vdW-DF2": -3.37, "RPBE": -2.85}, {"member": "Sb₂(g) → Sb₂*", "r²SCAN+rVV10": -4.68, "HSE06-D3(BJ)": -4.88, "rev-vdW-DF2": -4.11, "RPBE": -3.48}], "agreement": {"margin": 0.03, "all methods but RPBE": {"on_each_member's_sign": {"agree": 7, "disagree": 0}, "on_each_pair's_order": {"agree": 20, "disagree": 0, "too_close_to_tell": 1}}, "all methods": {"on_each_member's_sign": {"agree": 7, "disagree": 0}, "on_each_pair's_order": {"agree": 20, "disagree": 0, "too_close_to_tell": 1}}, "HSE06-D3(BJ) against r²SCAN+rVV10": {"on_each_member's_sign": {"agree": 7, "disagree": 0}, "on_each_pair's_order": {"agree": 20, "disagree": 0, "too_close_to_tell": 1}, "mean_difference": -0.0714, "mean_absolute_difference_as_percent_of_the_mean_size": 4.3, "mean_absolute_difference_in_changes_between_members_as_percent_of_their_mean_size": 11.9}, "rev-vdW-DF2 against r²SCAN+rVV10": {"on_each_member's_sign": {"agree": 7, "disagree": 0}, "on_each_pair's_order": {"agree": 20, "disagree": 0, "too_close_to_tell": 1}, "mean_difference": 0.396, "mean_absolute_difference_as_percent_of_the_mean_size": 13.4, "mean_absolute_difference_in_changes_between_members_as_percent_of_their_mean_size": 12.4}, "RPBE against r²SCAN+rVV10": {"on_each_member's_sign": {"agree": 7, "disagree": 0}, "on_each_pair's_order": {"agree": 21, "disagree": 0}, "mean_difference": 0.993, "mean_absolute_difference_as_percent_of_the_mean_size": 33.6, "mean_absolute_difference_in_changes_between_members_as_percent_of_their_mean_size": 8.0}}}]}